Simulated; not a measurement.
{"formula": "Ti3NSe3", "space_group": "P2_1/m", "property": "relaxed structure and formation energy", "method": {"name": "r²SCAN", "program": "dft", "known_error": "On compounds other than oxides and halides in our tests, it missed measured formation enthalpies by 0.06 eV per atom and volumes by 1.6% on average. Its competing phases and elements may have used any of our builds. Put on one zero, their energies agreed within 0.13 meV per atom in nine of ten, but about one magnetic run in fifty ended in another state."}, "notes": ["A learned potential took the relaxation's first steps, and DFT finished it. No distortion of lower symmetry was looked for, except any that an order of spins or orbitals brings, so the crystal may be unstable against one.", "The hull is built from a list of measured and predicted phases of these elements, in the same method. Most of those were relaxed by a learned potential and then loosely by DFT, which in a few left the potential's cell as it was.", "In our tests the cohesive energies of 22 transition metals missed by 0.4 eV per atom on average, and a compound carries its elements' errors in proportion.", "The states at the Fermi level are averaged over about 0.1 eV.", "A label such as Ti1 counts that element's sites, in the structure's order.", "The formation energy is relative to ω-Ti (lower in r²SCAN than its usual form), N₂ molecules and trigonal Se.", "Our list of phases has no other structure of this formula, so none was compared."], "caution": "Some of these results are doubtful; see the notes after them.", "structure": {"cell": {"a": 7.05, "b": 3.396, "c": 10.026, "beta": 91.29}, "sites": [["Ti", "2e", 0.088, 0.25, 0.3993], ["Ti", "2e", 0.1151, 0.25, 0.8166], ["Ti", "2e", 0.6971, 0.25, 0.385], ["N", "2e", 0.1157, 0.25, 0.6128], ["Se", "2e", 0.1325, 0.25, 0.1354], ["Se", "2e", 0.6261, 0.25, 0.6248], ["Se", "2e", 0.6311, 0.25, 0.1374]], "relaxed_in": "r²SCAN", "before_relaxation": {"source": "a calculated one from the Alexandria database", "space_group": "P2_1/m", "cell": {"a": 7.127, "b": 3.364, "c": 9.953, "beta": 90.95}, "sites": [["Ti", "2e", 0.0885, 0.25, 0.3977], ["Ti", "2e", 0.1139, 0.25, 0.8208], ["Ti", "2e", 0.6979, 0.25, 0.3846], ["N", "2e", 0.1137, 0.25, 0.6131], ["Se", "2e", 0.1386, 0.25, 0.1312], ["Se", "2e", 0.6235, 0.25, 0.6284], ["Se", "2e", 0.63, 0.25, 0.135]]}}, "values": {"formation_energy_eV_per_atom": -1.419, "energy_above_hull_meV_per_atom": 107, "cohesive_energy_eV_per_atom": 5.19, "band_gap_eV": 0.0, "states_at_fermi_level_per_eV_per_atom": 0.36, "unenhanced_sommerfeld_coefficient_mJ_per_K2_per_mol_of_atoms": 0.85, "density_g_per_cm3": 5.46, "volume_Å3_per_atom": 17.14, "magnetic_order": "antiferromagnetic", "kind_of_order_is_decided_in_this_method": false, "net_moment_μB_per_formula_unit": 0.0, "dimensions_of_bonding": 3, "is_polar": false, "nearest_neighbours_Å": {"Ti–N": 2.04, "Ti–Se": 2.47}, "neighbours": {"Ti1": "3 N (1 at 2.15 and 2 at 2.23 Å), 3 Se (2 at 2.65 and 1 at 2.67 Å) and 7 Ti at 2.76 to 3.12 Å [TiN₃Se₃ octahedron, angles 79 to 99°]", "Ti2": "1 N at 2.04 Å, 5 Se (2 at 2.49, 2 at 2.50 and 1 at 3.20 Å) and 4 Ti (2 at 2.97 and 2 at 3.08 Å) [TiNSe₅ octahedron, uneven bonds, angles 79 to 102°]", "Ti3": "2 N at 2.15 Å (104° apart), 4 Se (1 at 2.47, 1 at 2.52 and 2 at 2.84 Å) and 5 Ti (1 at 2.76, 2 at 2.97 and 2 at 3.12 Å) [TiN₂Se₄ octahedron, uneven bonds, angles 73 to 104°]", "N": "6 Ti (1 at 2.04, 3 at 2.15 and 2 at 2.23 Å)", "Se1": "4 Ti (2 at 2.49, 1 at 2.67 and 1 at 3.20 Å)", "Se2": "5 Ti (1 at 2.47, 2 at 2.65 and 2 at 2.84 Å)", "Se3": "3 Ti (2 at 2.50 and 1 at 2.52 Å)"}, "lowest_mixture_of_other_formulas": [{"formula": "Ti2Se3", "space_group": "P2_1/m", "share_of_atoms": 0.714, "formation_energy_eV_per_atom": -1.359, "structure_is_from": "OQMD"}, {"formula": "TiN", "space_group": "Fm-3m", "share_of_atoms": 0.286, "formation_energy_eV_per_atom": -1.943, "structure_is_from": "the Materials Project"}], "energy_above_that_mixture_meV_per_atom": 107}, "notes_on_the_results": {"notes": ["Through its 3 N and 3 Se, Ti1 shares edges with 10 Ti, and corners with 6 Ti (Ti–N/Se–Ti 171 to 177°). Through its 1 N and 5 Se, Ti2 shares edges with 8 Ti, and corners with 2 Ti (Ti–N/Se–Ti 171 to 175°). Through its 2 N and 4 Se, Ti3 shares edges with 10 Ti, and corners with 4 Ti (Ti–N/Se–Ti 172 to 177°).", "The strongest bonds, judged by their lengths, form a three-dimensional network, which would be layers without the Ti–Se bonds of 3.20 Å or more.", "The magnetic order is undecided, since the lowest states are too close to rank with confidence. DFT often gives a metal weak moments that the real one lacks, so this one's may not be real."]}, "run_times": {"relaxation_and_ground_state": ["The learned potential PET-MAD, first guess at the structure, which DFT may not use (14 atoms): 11 s on 4 vCPUs (AMD EPYC).", "r²SCAN single point, 2 runs (14 atoms): 20 s (140 k-points, light settings) and 32 s (48 k-points, spin-polarised) on 4 vCPUs (Intel Xeon).", "r²SCAN single point, 21 runs (spin-polarised): from 8 s (14 atoms, 140 k-points, light settings) to 2.4 min (56 atoms, 50 k-points, light settings) on 16 vCPUs, summing to 11 min.", "r²SCAN relaxation, 4 runs (spin-polarised): from 23 s (14 atoms, 162 k-points, 6 steps) to 91 s (28 atoms, 96 k-points, 5 steps) on 16 vCPUs (AMD EPYC), summing to 4.4 min.", "r²SCAN single point with band energies (28 atoms, 192 k-points, bands at 274 k-points, spin-polarised): 4.7 min on 16 vCPUs (Intel Xeon).", "Together these used 5.5 vCPU-hours."]}}